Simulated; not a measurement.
{"film": "amorphous In–Mg oxide (In:Mg = 5:1)", "defect": "an oxygen vacancy", "series": "Oxygen vacancies in amorphous In–Mg oxide (In:Mg = 5:1), from site to site", "method": "Plane-wave PAW DFT in our DFT code, at the one k-point (¼, ¼, ¼) and at the film's own fixed lattice. r²SCAN found the structures, with the middle of a smooth cutoff at 330 eV in the searches and then at 540 eV. HSE06, DD-PBE0 and HISS are single points at those structures, at 510 eV. DD-PBE0 has 1/ε∞ = 0.254 of exact exchange, by the film's calculated ε∞, and HISS is a double range-separated hybrid. An even number of electrons was relaxed without spin, and then tested for a lower magnetic state in r²SCAN, but in the hybrids only at saddles with a narrow gap. \"HSE06, relaxed\" is no single point, but has each structure converged again in HSE06. At each charge DFT relaxed starting structures about the site, and for a full shell that stayed there a learned potential proposed more. The lowest form at the site was taken, which needn't be the lowest in the cell. Where hops were searched, it then settled, step by step, into any lower minimum that it reaches with its electrons kept, either over less than 0.2 eV or, if that minimum is no hop away, by a way no higher than its lowest hop. Values are for the settled form unless they say otherwise. A vacancy lies at that O site of the perfect film which is left over when all O are matched to those by the least movement, so it can move while trapped electrons stay on some of the same metals. An ionised one often settles at another site, and its main level then includes that move. Annealing, which wasn't done, would let an ionised one find lower sites and the glass close up further about it, and so raise its levels. Where no other start held two electrons, some moved metals or an O by 1 to 3 Å to make room for them, and how fast such a form arises is unknown. A formation energy has the Fermi level at the conduction edge, counts O from ½O₂ and H from ½H₂ at rest, and has Kumagai and Oba's correction for a charge's images. A level (q/q′) is the Fermi level at which those charges tie. Levels are counted from the same method's conduction edge in the perfect cell, with its atoms at rest, so a negative one is in the gap and a positive one in the band. That edge is at Γ, from a 2×2×2 mesh. Electrons that spread over more than a quarter of the atoms are the band's, and give no value. Atoms' shares and charges, lengths and harmonic wavenumbers are r²SCAN's. A free energy adds the ideal gas and three modes for each atom that comes or goes, and no other change in the film's vibrations or edges. To see whether the glass itself had relaxed, each full shell's form was undone, with any missing O put back in the best of up to 25 holes. A form one hop away wasn't, and may include such a gain. It's the end of one of the lowest few hops, and others may end lower. A metal counts as bonded to O and to H within 2.65 and 2.45 Å for In and 2.65 and 2.45 Å for Mg. A bond to O is broken or made if it passes that by 0.15 Å on both sides. Coordinates are in Å from the O, the vacant site, the H or the middle of two H.", "film's_making": "The film is modelled by 6 cubic and periodic cells of 145 atoms, with no surface and no hydrogen of their own. They're fully oxidised (In at +3, Mg at +2), so no cation dopes them, and they have no carriers. A learned potential cooled each from a melt, at 30 K/ps from 1,900 to 700 K, at no pressure. Its cations began mixed at random, and cells so small can't show whether they would separate. 2 more of this film's cells were dropped for beginning to crystallise. r²SCAN relaxed the cells to zero pressure, though a cube keeps a shear stress, mostly of 1 to 2 GPa, and aged them: it put a vacancy (neutral, and +2) or a proton at each O, or a hydride beside each metal atom, relaxed, undid that and relaxed again, and kept forms that were over 0.04 eV lower with no O–O or metal–metal bond. A wider search can still find lower ones. A sputtered or ALD film isn't made so, and its structure may differ.", "known_errors": "A random sample of defects was repeated, across some tens of amorphous oxides of In or Sn with various other cations. At the same structures, 34 r²SCAN levels differed in VASP by 0.03 eV, and 70 formation energies by 0.05 (root mean squares; 2 and 4% of the gap). From each method's conduction edge, 136 levels lay on average 0.53 eV higher in r²SCAN than in the RPA with G₀W₀'s edge, and 0.38 higher in HSE06 (20 and 14% of G₀W₀'s gap). DD-PBE0's and HISS's differed from the RPA's by 2 and 4% of it (root mean squares), though their gaps are 19 and 23% wider. None of those was a one-electron level, or that of a hydroxyl's own search. The following tests are of the same methods in amorphous In–Ga–Zn oxides, and not in this film. At 34 sites r²SCAN's search was repeated with twice the effort and another seed. Of their 60 forms, 49 kept their energy within 0.05 eV. Seven came out lower, by up to 0.4 eV (about 30% of r²SCAN's gap), and four higher, by up to 0.75. Forms in five compositions were relaxed again in cells eight times as large, in r²SCAN at the lower cutoff and with no new search. Some bare vacancies then gave their electrons to the band, and fell by 0.4 to 1.5 eV (30% of r²SCAN's gap or more), so the small cell can hold forms that a film wouldn't. They were all three neutral ones whose filled level lay within 0.3 eV of the conduction edge, three of 13 from there to 0.7, and seven of nine at +1 within 0.6, but none of 13 deeper forms. With electrons kept at the defect, 39 levels moved by 0.05 eV (root mean square; 4% of that gap), and 81 formation energies by 0.06, but 20 others, in which more than five atoms move over 0.5 Å, by 0.18 (15%). Where the ionised vacancy barely stays at its site, how far it settles depends on the search. ", "lab_check": "Nothing that this method gives for defects in this film has been checked against measurements. Against six measured amorphous oxides with Sn or Mg, HSE06's gaps were on average 31% too narrow, and HISS's and DD-PBE0's 12 and 15% off (root mean squares). What follows is of the same method in oxides of In, Ga and Zn alone. We found no measured thermodynamic level or formation energy of this defect in an amorphous film, so those and their trends with composition are unchecked. In crystalline ZnO, each method makes the vacancy deep, with no stable +1 charge, as is observed. Its filled level's depth there was 32% (1.0 eV) less than its absorption peak's energy in HSE06, which misses our bar of 0.8 eV, and 9 to 11% less in DD-PBE0 and HISS. With no bar set, 53 neutral vacancies' filled levels in amorphous InGaZnO₄ were compared with the mean optical depths of states in two sorts of transistor, which were put down to vacancies only by comparison with DFT. On average HSE06's were 17 and 31% too shallow, DD-PBE0's 36 and 13% too deep, and HISS's within 15%. HSE06's gap of amorphous InGaZnO₄ is 21% under measured ones, and DD-PBE0's and HISS's are 8 to 9% over.", "cell": {"atoms": "In50 Mg10 O85", "side_Å": 12.37, "film's_density_g/cm³": 6.47}, "site": "cell 2, site 90 (In4), an O that was chosen at random, apart from its cell's others", "that_O_in_the_perfect_film": {"its_metals_(and_how_many_O_each_has)": "In at 2.15 Å (6 O), In at 2.20 Å (5 O), In at 2.25 Å (6 O), In at 2.30 Å (6 O)", "Bader_charge_e": -1.29, "electron's_potential_energy_over_the_mean_at_O_eV": -0.38, "atoms_within_3.5_Å_xyz": "O 0.00 0.00 0.00; In 0.77 -0.25 1.99; In 1.13 1.86 -0.25; In -2.02 0.89 0.47; In 0.49 -1.20 -1.91; O 1.34 0.87 -2.26; O -1.24 0.62 2.49; O 1.29 1.86 1.91; O -1.98 1.65 -1.56; O -3.06 -0.72 -0.35; O 2.44 -1.63 -1.28; O 2.96 -0.37 1.19; O -1.09 -0.29 -3.22; O -1.37 3.01 1.00; O -0.78 -3.00 -1.61"}, "cell's_gap_eV": {"r²SCAN": 1.14, "HSE06": 2.05, "DD-PBE0": 2.78, "HISS": 2.94, "HSE06, relaxed": 2.12}, "calculated_static_permittivity_in_the_correction": 14.6, "charges": [{"charge": "+2", "starting_structures": "30, of which 4 went to another place or bonding", "film's_change": {"furthest_move": "O by 1.55 Å", "move_over_0.5_Å": "5 O, 4 In and 1 Mg", "bonds_broken": "5 In–O and 1 Mg–O", "bonds_made": "8 In–O and 1 Mg–O"}, "atoms_within_3.5_Å_xyz": "O 1.36 -1.30 -0.20; In 0.99 -0.38 1.81; O -1.99 -0.86 -0.59; In -2.04 0.94 0.46; In 0.22 -1.34 -1.97; O -1.16 0.49 2.33; O 1.40 0.56 -2.27; O -1.90 1.65 -1.53; O 1.23 1.80 2.00; In 3.10 0.34 -0.84; In 1.03 3.05 0.34; O 3.16 -0.22 1.25; O -1.18 3.06 0.97; O -1.10 -0.24 -3.29", "formation_energy_eV": {"r²SCAN": 2.8, "HSE06": 2.79, "DD-PBE0": 3.45, "HISS": 3.84, "HSE06, relaxed": 2.83}, "of_which_the_images'_correction_in_r²SCAN_eV": 0.28, "a_lower_form_one_hop_away": {"hop": "the vacancy moves", "barrier_in_r²SCAN_eV": 1.19, "formation_energy_eV": {"r²SCAN": 1.1, "HSE06": 1.16, "DD-PBE0": 1.81, "HISS": 2.2, "HSE06, relaxed": 1.21}}}, {"charge": "+1", "starting_structures": "4, of which 3 gave electrons to the conduction band", "trapped_electrons": {"of_the_highest_filled_level": "In with 5 O has 14% (and gains 0.27 e), In with 4 O has 11% (and gains 0.22 e), In with 5 O has 5% (and gains 0.11 e)", "closest_of_those_metals": "In–In at 3.16 Å, against 3.11 in the perfect film"}, "film's_change": {"furthest_move": "In by 0.28 Å"}, "trapped_electrons'_Kohn–Sham_level_eV": {"r²SCAN": -0.36, "HSE06": -0.73, "DD-PBE0": -1.39, "HISS": -1.18, "HSE06, relaxed": -0.7}, "formation_energy_eV": {"r²SCAN": 4.0, "HSE06": 3.87, "DD-PBE0": 4.22, "HISS": 4.62, "HSE06, relaxed": 3.9}, "of_which_the_images'_correction_in_r²SCAN_eV": 0.11}, {"charge": "0", "starting_structures": "27, of which 5 gave electrons to the conduction band", "trapped_electrons": {"of_the_highest_filled_level": "In with 5 O has 23% (and gains 0.70 e), In with 5 O has 7% (and gains 0.19 e)", "closest_of_those_metals": "In–In at 3.22 Å, against 3.37 in the perfect film"}, "film's_change": {"furthest_move": "In by 1.30 Å", "move_over_0.5_Å": "4 In, 5 O and 1 Mg", "bonds_broken": "6 In–O and 1 Mg–O", "bonds_made": "8 In–O and 1 Mg–O"}, "atoms_within_3.5_Å_xyz": "In 0.90 -0.36 1.57; In -1.86 0.94 0.54; O 1.69 -1.50 -0.52; O -2.40 -0.80 -0.45; In 0.41 -1.43 -2.13; O 1.44 0.56 -2.32; O -1.87 1.63 -1.49; O -1.22 0.76 2.57; In 1.06 2.97 0.38; In 3.12 0.26 -0.87; O 3.09 -0.20 1.24; O -1.08 -0.32 -3.23; O 0.76 -2.26 2.54", "trapped_electrons'_Kohn–Sham_level_eV": {"r²SCAN": 0.02, "HSE06": -0.3, "DD-PBE0": -0.93, "HISS": -0.58, "HSE06, relaxed": -0.75}, "formation_energy_eV": {"r²SCAN": 3.79, "HSE06": 3.44, "DD-PBE0": 3.49, "HISS": 3.89, "HSE06, relaxed": 3.38}}], "level_(+2/0)_from_the_conduction_edge_eV": {"r²SCAN": 0.49, "HSE06": 0.33, "DD-PBE0": 0.02, "HISS": 0.03, "HSE06, relaxed": 0.28}, "that_level_with_the_lower_forms_one_hop_away_eV": {"r²SCAN": 1.34, "HSE06": 1.14, "DD-PBE0": 0.84, "HISS": 0.85, "HSE06, relaxed": 1.08}, "stable_charge_at_the_conduction_edge,_before_any_hop": {"r²SCAN": "+2", "HSE06": "+2", "DD-PBE0": "+2", "HISS": "+2", "HSE06, relaxed": "+2"}, "those_methods_agree_on_it": true, "levels_with_every_charge_at_the_chosen_site_eV": {"(+2/+1)": {"r²SCAN": 1.2, "HSE06": 1.09, "DD-PBE0": 0.78, "HISS": 0.79, "HSE06, relaxed": 1.08}, "(+1/0)": {"r²SCAN": -0.22, "HSE06": -0.43, "DD-PBE0": -0.74, "HISS": -0.73, "HSE06, relaxed": -0.53}}, "correlation_energy_U_there,_the_second_electron's_level_less_the_first's_eV": {"r²SCAN": -1.42, "HSE06": -1.52, "DD-PBE0": -1.51, "HISS": -1.52, "HSE06, relaxed": -1.6}, "notes": ["At charge +2, the film doesn't go back once the defect is undone, but in r²SCAN stays 0.32 eV over where it began.", "At charge +1, in r²SCAN, the highest filled level lies over the conduction edge or within 0.6 eV of it, so in a larger cell the band may take its electrons.", "At charge 0, in r²SCAN and HSE06, the highest filled level lies over the conduction edge or within 0.3 eV of it, so in a larger cell the band may take its electrons.", "At charge 0, r²SCAN's search found a way under 0.2 eV high on which it gives electrons to the conduction band.", "At charge 0, the film doesn't go back once the defect is undone, but in r²SCAN stays 0.32 eV over where it began."], "note_on_the_runs": "A run of rough relaxations has up to four, with the time of all and the steps of the longest.", "run_times": ["rough r²SCAN relaxations of a search, in our DFT code, 34 runs (144 to 145 atoms): 79 to 2,278 s each on 4 vCPUs (AMD EPYC, Intel Xeon).", "relaxations with a learned potential, and not DFT, 2 runs (144 atoms): 4 to 6 s each on one shared H100.", "r²SCAN relaxation and single point, in our DFT code, 6 runs (144 to 145 atoms): 112 to 383 s each on 8 vCPUs (AMD EPYC, Intel Xeon).", "single points in HSE06, DD-PBE0, HISS, with the search for lower states, in our DFT code, 4 runs (144 to 145 atoms): 37 to 123 s each on one H100.", "HSE06 relaxation and single point, in our DFT code, 4 runs (144 to 145 atoms): 22 to 56 s each on one H100.", "the molecule O₂ in each method, in our DFT code (2 atoms): 59 s on one H200.", "r²SCAN force constants by finite differences, in our DFT code (145 atoms): 489 s on 8 vCPUs (Intel Xeon).", "single points in r²SCAN, HSE06, DD-PBE0, HISS, with the search for lower states, in our DFT code (145 atoms): 117 s on one H100.", "single points in HSE06, with the search for lower states, in our DFT code (145 atoms): 35 s on one H100."]}